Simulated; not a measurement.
{"formula": "C11H11N3O6S", "space_group": "Cc", "property": "band gap", "method": {"name": "HSE06, without phonons or spin–orbit coupling, but for the values that name the coupling", "program": "dft", "known_error": ""}, "notes": ["HSE06's band edges were sought on its k-mesh, at points where the ground state's bands lie at or near their edges, and where its own levels pointed to a narrower gap. So a place that symmetry doesn't fix is usually taken from those bands, and is only rough.", "Coordinates of k are in the reciprocal axes of the conventional cell."], "structure": {"cell": {"a": 8.904, "b": 13.196, "c": 10.811, "beta": 94.07}, "sites": [["C", "4a", 0, 0.0053, 0], ["C", "4a", 0.0364, 0.0922, 0.9354], ["C", "4a", 0.1012, 0.2766, 0.4127], ["C", "4a", 0.1352, 0.2833, 0.5384], ["C", "4a", 0.2488, 0.2211, 0.5907], ["C", "4a", 0.2921, 0.1521, 0.3871], ["C", "4a", 0.3044, 0.4679, 0.8413], ["C", "4a", 0.326, 0.1561, 0.5176], ["C", "4a", 0.3377, 0.4432, 0.2785], ["C", "4a", 0.3848, 0.443, 0.9531], ["C", "4a", 0.4547, 0.3819, 0.3252], ["H", "4a", 0.0141, 0.3211, 0.3636], ["H", "4a", 0.0625, 0.0138, 0.5866], ["H", "4a", 0.0765, 0.337, 0.5928], ["H", "4a", 0.153, 0.215, 0.2466], ["H", "4a", 0.1943, 0.3443, 0.8389], ["H", "4a", 0.2789, 0.222, 0.6895], ["H", "4a", 0.2719, 0.425, 0.1933], ["H", "4a", 0.33, 0.0981, 0.2136], ["H", "4a", 0.3558, 0.3748, 1.0017], ["H", "4a", 0.4514, 0.0555, 0.3374], ["H", "4a", 0.4844, 0.3142, 0.2753], ["O", "4a", 0.0319, 0.4487, 0.0117], ["O", "4a", 0.1281, 0.2331, 0.0932], ["O", "4a", 0.1942, 0.408, 0.7912], ["O", "4a", 0.2347, 0.2274, 0.8922], ["O", "4a", 0.3019, 0.0986, 0.0484], ["O", "4a", 0.4533, 0.0902, 0.6904], ["N", "4a", 0.1766, 0.213, 0.3426], ["N", "4a", 0.36, 0.0962, 0.307], ["N", "4a", 0.4446, 0.095, 0.5767], ["S", "4a", 0.1858, 0.1679, 0.9964]], "relaxed_in": "r²SCAN+rVV10", "starting_structure": "a measured one from the Crystallography Open Database"}, "values": {"band_gap_eV": 2.84, "gap_type": "direct", "valence_top_at": "near k = (0.23, 0, −0.19)", "conduction_bottom_at": "near k = (0.23, 0, −0.19)", "least_direct_gap_eV": 2.84, "band_gap_with_spin_orbit_eV": 2.84}, "ground_state": {"method": "r²SCAN+rVV10", "program": "dft", "energy_above_hull_meV_per_atom": 305, "band_gap_eV": 1.97, "magnetic_order": "none"}, "notes_on_the_results": {"notes": ["The valence bands are as high at Γ, to within 0.01 eV.", "Spin–orbit coupling doesn't change the gap in r²SCAN on this structure, and so is taken not to change HSE06's.", "The remaining notes are on the crystal's structure and ground state.", "Its volume ends 5% smaller than in the measured structure from which it began. The calculation leaves out thermal and zero-point expansion."]}, "run_times": {"this_property": ["HSE06 single point with band energies (64 atoms, 18 k-points, bands at 6 k-points): 84 s on 32 vCPUs (Intel Xeon).", "r²SCAN single point, 2 runs (64 atoms): 27 s (63 k-points) and 39 s (18 k-points) on 16 vCPUs (Intel Xeon).", "r²SCAN single point with band energies, 3 runs (64 atoms, 18 k-points): from 19 s (bands at 20 k-points) to 52 s (bands at 52 k-points) on 16 vCPUs (Intel Xeon), summing to 98 s.", "r²SCAN+SOC single point with band energies (64 atoms, 18 k-points, with a search for the band edges over many further k-points): 3.2 min on 16 vCPUs (Intel Xeon).", "Together these used 2.3 vCPU-hours.", "Of these, the runs added for a study of the band edges with spin–orbit coupling (methods run: r²SCAN, r²SCAN+SOC) used 95 vCPU-minutes.", "A calculation may also rest on runs that weren't added for it."]}}